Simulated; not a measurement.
{"formula": "YPdSi2", "space_group": "Pnma", "property": "surface energy and work function", "of": {"face": "(1 0 0)", "terminations": ["Y, with Si at 0.20 Å beneath it as cut", "2 Pd, with Y at 0.99 Å beneath it as cut"]}, "method": {"name": "r²SCAN on a slab", "program": "dft", "known_error": "In our r²SCAN tests, work functions were 0.2 eV too low on average and up to 0.7 (37 faces of 16 crystals), and five elements' mean surface energies within 21% of measurement; compounds' are untested."}, "notes": ["The surface stress is rough: in our test on one face of a metal, it went from 0.8 to 1.9 N/m with the mesh and the thickness.", "The slab's two sides differ, so its energy and stress are their means, and any pair of numbers is in the order of the terminations.", "The slab is bare and stoichiometric. A learned potential (PET-OMat) chose its cut and starting positions, from which r²SCAN relaxed it, with its middle held. A reconstruction may have been missed, and no other thickness was tried."], "values": {"mean_surface_energy_J_per_m2": 1.56, "work_function_eV": [3.72, 3.73], "mean_tensile_surface_stress_averaged_over_directions_N_per_m": 0.1, "outer_atoms_move_out_from_slab_middle_A": [{"Y": -0.38}, {"Pd": -0.25}]}, "structure": {"cell": {"a": 7.206, "b": 3.913, "c": 10.024}, "sites": [["Y", "4c", 0.1372, 0.25, 0.1302], ["Pd", "4c", 0.0013, 0.25, 0.6176], ["Si", "4c", 0.1647, 0.25, 0.823], ["Si", "4c", 0.2186, 0.25, 0.4311]], "relaxed_in": "r²SCAN", "starting_structure": "a guess, made by putting other elements into another crystal's structure, and relaxing or resizing it with learned potentials", "slab": {"atoms": 32, "thickness_A": 14.4, "surface_cell": {"a": 3.91, "b": 10.02, "gamma": 90.0}}}, "ground_state": {"method": "r²SCAN", "program": "dft", "energy_above_hull_meV_per_atom": 0, "magnetic_order": "none"}, "notes_on_the_results": {"notes": ["The cut breaks 15.3 Y–Si (2.96 to 3.08 Å), 12.7 Pd–Si (2.37 to 2.56 Å) and 10.2 Y–Pd (3.26 to 3.35 Å) bonds per nm², for the two new faces together.", "Another cut of this face gives 1.52 J/m²."]}, "run_times": {"this_property": ["The learned potential PET-OMat, first guess at the structure, which DFT may not use (16 atoms): 6 s on 4 vCPUs (AMD EPYC).", "The learned potential PET-OMat, screening and relaxations of candidate slabs, 3 runs (at most 112 atoms): from 49 s (1 face) to 2.8 min (13 faces) on 16 vCPUs, summing to 4.7 min.", "r²SCAN relaxation in a fixed cell, 4 runs (cell with vacuum): from 21 s (32 atoms, 40 k-points, 5 steps) to 1.8 min (32 atoms, 40 k-points, 6 steps) on 16 vCPUs, summing to 3.7 min.", "r²SCAN single point, 7 runs: from 24 s (16 atoms, 756 k-points) to 89 s (32 atoms, 84 k-points, cell with vacuum) on 16 vCPUs, summing to 5.3 min.", "Together these used 3.7 vCPU-hours.", "These runs were for 4 cuts of its faces together."]}}